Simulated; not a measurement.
{"formula": "InPS4", "space_group": "I-4", "property": "an insulator's quasiparticle gap, with spin–orbit coupling", "method": {"name": "G₀W₀ with spin–orbit coupling, starting from the crystal as relaxed in r²SCAN", "program": "dft", "run_in": "G₀W₀ with spin–orbit coupling", "as_run": ["G₀W₀ from r²SCAN, by the DFT code, on the structure that r²SCAN relaxed in the DFT code, with the screening's full dependence on frequency and without phonons. Each band edge is then moved as spin–orbit coupling moves it in r²SCAN."], "by_quantity": ["band gap, least direct gap: G₀W₀ from r²SCAN, plus r²SCAN's shift by spin–orbit coupling"], "in_general": "One step of many-body perturbation theory corrects the band edges, usually r²SCAN's. With elements beyond Ni, each then moves as spin–orbit coupling moves it in r²SCAN. Excitons and phonons are left out. On 23 heavy-atom crystals it missed measured gaps by 0.2 eV on average and 0.9 at worst, mostly too wide. Beyond those, CsF's was 0.8 too narrow. Copper's filled d levels make gaps about 1 eV too narrow, probably partly because our basis is incomplete. The DFT code calculates the quasiparticle levels, and r²SCAN's with and without the coupling. Our own scripts extrapolate the first in plane waves and k-points, interpolate them onto the crystal's denser bands, and add the coupling's effect.", "caveats": ["No parameter was fitted to measurement, but r²SCAN is G₀W₀'s usual start here because it came nearest to measured gaps in tests, which may have included this crystal."]}, "notes": ["G₀W₀ from r²SCAN, by the DFT code, on the structure that r²SCAN relaxed in the DFT code, with the screening's full dependence on frequency and without phonons. Each band edge is then moved as spin–orbit coupling moves it in r²SCAN."], "values": {"band_gap_by_G₀W₀_plus_r²SCAN's_shift_by_spin–orbit_coupling_in_eV": 3.95, "least_direct_gap_by_G₀W₀_plus_r²SCAN's_shift_by_spin–orbit_coupling_in_eV": 4.13, "excess_of_the_least_direct_gap_over_the_band_gap_by_G₀W₀_plus_r²SCAN's_shift_by_spin–orbit_coupling_in_eV": 0.17}, "structure": {"cell": {"a": 5.757, "c": 9.043}, "sites": [["In", "2a", 0, 0, 0], ["P", "2c", 0, 0.5, 0.25], ["S", "8g", 0.1953, 0.2688, 0.3693]], "relaxed_in": "r²SCAN", "starting_structure": "a measured one from the Crystallography Open Database"}, "notes_on_the_results": {"notes": ["Band gap in G₀W₀, with spin–orbit coupling: 3.95 eV, indirect, from the zone-boundary point k = (0.5, 0.5, 0) to Γ. The least direct gap is 4.13 eV, at the zone-boundary point k = (0.5, 0.5, 0). Here k is in the reciprocal axes of the conventional cell. Without the coupling the band gap is 3.95 eV. The steps and the error that follow are of that gap.", "In r²SCAN, G₀W₀'s two edge states lie 2.87 eV apart. With bare exact exchange in place of r²SCAN's exchange and correlation they would lie 9.7 eV apart, so screening takes back 5.8 eV. The quasiparticles' weights Z are 0.76 at the top and 0.79 at the bottom.", "Convergence: 32 k-points, with the screening and the empty bands cut off at 100 eV, give an unconverged 3.89 eV. Extrapolating the mesh, from 16 and 32 points, changes that by +0.01 eV. Extrapolating the basis, by runs with harder PAW files and cutoffs of up to 260 eV on a coarser mesh, and by a remainder that is fitted to higher cutoffs in small cells, changes it by +0.05 eV. The numerical error is about ±0.06 eV, mostly from the basis."], "on_the_method": {"caveats": ["The numerical error is about ±0.06 eV, mostly from the basis."], "uncertainty_of_the_calculation": {"band gap": "0.06 eV"}}}, "run_times": {"this_calculation": ["G₀W₀@r²SCAN quasiparticle energies with their ground state, 6 runs (6 atoms): from 5 s (4 k-points, 361 bands, 100 eV screening cutoff) to 23 s (4 k-points, 1,451 bands, 260 eV screening cutoff) on 4 vCPUs (AMD EPYC), summing to 70 s.", "r²SCAN single point with band energies (6 atoms, 4×4×4 k-mesh, bands at 6 k-points): 4 s on 4 vCPUs (AMD EPYC).", "r²SCAN+SOC single point with band energies (6 atoms, 4×4×4 k-mesh, with a search for the band edges over many further k-points): 6 s on 16 vCPUs (Intel Xeon).", "Together these used 6.5 vCPU-minutes."]}}